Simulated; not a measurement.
{"formula": "RbCeSe2", "space_group": "R-3m", "property": "surface energy and band edges", "of": {"face": "(1 0 -1 4)", "termination": "Se, with RbCe at 0.20 Å beneath it as cut"}, "method": {"name": "r²SCAN+rVV10 on a slab", "program": "dft", "known_error": "Magnets with a gap are untested, and on ten faces of other crystals ionisation energies were on average 0.8 eV too low in r²SCAN and 0.4 eV off in HSE06, and up to 1.7 and 1.1 too low."}, "notes": ["The slab was started in the crystal's magnetic order, and no other was tried at the face.", "Its f electrons can settle in other orbitals than the crystal's, which isn't checked directly. In our tests that moved a metal's surface energy by about 0.1 J/m², and made an oxide's far too high.", "The moments are sizes, for each element's outermost atoms, however deep those lie. Each is within a sphere whose radius is about 0.4 of its atom's shortest bond, so a change in that bond at the face changes the value by that alone.", "The cut breaks 4.9 Ce–Se (3.00 Å) and 4.9 Rb–Se (3.45 Å) bonds per nm², for the two new faces together.", "The slab's atoms weren't shaken in DFT, so any distortion that orders the orbitals at the face may have been missed. In our tests with a U on six faces whose ions have a choice of orbitals, shaking lowered two surface energies, by 12 and 23%.", "The slab is bare and stoichiometric. A learned potential (PET-OMat) chose its cut and starting positions, from which r²SCAN+rVV10 relaxed it, with its middle held. A reconstruction may have been missed.", "The remaining notes are on the crystal's structure and ground state.", "r²SCAN leaves the 4f electron of trivalent Ce at the Fermi level, which can make an insulator a metal. A partly filled 4f shell has several states in r²SCAN, and a calculation can end in one that is up to 0.1 eV per atom above the lowest.", "r²SCAN+rVV10 can choose the wrong magnetic order, or give one to a crystal that really has none."], "caution": "Some of these results are doubtful; see the notes after them.", "values": {"surface_energy_J_per_m2": 0.45, "ionisation_energy_eV": 3.37, "electron_affinity_eV": 2.38, "gap_at_face_eV": 0.99, "tensile_surface_stress_averaged_over_directions_N_per_m": 0.4, "outer_atoms_move_out_from_slab_middle_A": {"Se": -0.03}, "moment_within_spheres_of_topmost_atoms_μB": {"Ce": 1.02}, "their_moment_within_spheres_in_the_crystal_μB": {"Ce": 1.01}}, "structure": {"cell": {"a": 4.394, "c": 23.62}, "sites": [["Rb", "3a", 0, 0, 0], ["Ce", "3b", 0, 0, 0.5], ["Se", "6c", 0, 0, 0.2343]], "relaxed_in": "r²SCAN+rVV10", "starting_structure": "a measured one from the Crystallography Open Database", "slab": {"atoms": 48, "thickness_A": 19.2, "surface_cell": {"a": 8.79, "b": 10.35, "gamma": 64.9}}}, "ground_state": {"method": "r²SCAN+rVV10", "program": "dft", "energy_above_hull_meV_per_atom": 0, "magnetic_order": "antiferromagnetic", "kind_of_order_is_decided_in_this_method": false}, "notes_on_the_results": {"notes": ["Those differ slightly, which adds to the error of any difference between the runs, and can by itself fail a check.", "A calculation of the band edges in HSE06 failed.", "The remaining notes are on the crystal's structure and ground state.", "The magnetic order is undecided, since the lowest states are too close to rank with confidence.", "Beside the open 4f shell of trivalent Ce, the gap in r²SCAN+rVV10 usually opens at the 4f levels, and one of this size was typically a third of HSE06's in our tests."]}, "run_times": {"this_property": ["The learned potential PET-OMat, first guess at the structure, which DFT may not use (8 atoms): 7 s on 4 vCPUs (Intel Xeon).", "The learned potential PET-OMat, screening and relaxations of candidate slabs, 3 runs (at most 96 atoms): from 25 s (1 face) to 3.4 min (13 faces) on 16 vCPUs, summing to 4.4 min.", "r²SCAN+rVV10 relaxation in a fixed cell, 4 runs (9 k-points, spin-polarised, cell with vacuum): from 64 s (32 atoms, 5 steps) to 5.9 min (48 atoms, 4 steps) on 16 vCPUs, summing to 12 min.", "r²SCAN+rVV10 single point, 9 runs (spin-polarised): from 9 s (8 atoms, 132 k-points) to 7.8 min (48 atoms, 16 k-points, cell with vacuum) on 16 vCPUs, summing to 15 min.", "r²SCAN+rVV10 single point with band energies, 2 runs (48 atoms, spin-polarised, cell with vacuum): 2.4 min (12 k-points, bands at 17 k-points) and 8.7 min (16 k-points, bands at 20 k-points) on 16 vCPUs.", "HSE06 single point with band energies (8 atoms, 30 k-points, bands at 6 k-points, spin-polarised): 2.8 min on 16 vCPUs (AMD EPYC).", "r²SCAN+rVV10 single point with band energies, 2 runs (8 atoms, bands at 1 k-point, spin-polarised): 55 s (30 k-points) and 78 s (80 k-points) on 4 vCPUs (Intel Xeon).", "r²SCAN+rVV10 single point with band energies (24 atoms, 28 k-points, bands at 26 k-points, spin-polarised, cell with vacuum): 49 min on 16 vCPUs (AMD EPYC).", "HSE06 single point, with its SCF unconverged, 4 runs (32 atoms, 4 k-points, spin-polarised, cell with vacuum): 9.4 to 32 min each on 16 vCPUs, summing to 67 min.", "r²SCAN+rVV10 relaxation in a fixed cell (16 atoms, 18 k-points, spin-polarised, cell with vacuum, 5 steps): 7.4 min on 16 vCPUs (Intel Xeon).", "r²SCAN+rVV10 relaxation in a fixed cell (24 atoms, 18 k-points, spin-polarised, cell with vacuum, 2 steps): 8.0 min on 32 vCPUs (Intel Xeon).", "r²SCAN+rVV10 single point, 2 runs (28 k-points, spin-polarised, cell with vacuum): 4.7 min (16 atoms) and 21 min (24 atoms) on 16 vCPUs.", "r²SCAN+rVV10 relaxation in a fixed cell, with its SCF unconverged (24 atoms, 18 k-points, spin-polarised, cell with vacuum): 6.1 min on 16 vCPUs (AMD EPYC).", "Together these used 58 vCPU-hours.", "These runs were for 3 cuts of its faces together."]}}